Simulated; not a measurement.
{"formula": "Ti3W2MoB4", "space_group": "Amm2", "property": "Bader charges", "method": {"name": "r²SCAN, with Bader's analysis of the density", "program": "our DFT code", "known_error": "In our tests on over 100 crystals, our DFT code's and VASP's mean charges of an element differed by 0.01 e in the median, and by about 0.3 e at most, in perchlorates, where our DFT code's match a calculation with all the electrons."}, "notes": ["Sites are numbered by element in the order of the structure's list, and are given only where an element's atoms differ by 0.05 e or more.", "A Bader charge is not an oxidation state: in a salt it's usually smaller, and in an alloy it also counts how the atoms share the space.", "Our own script averages the atoms' charges, and gives any maximum of the density on a bond between two like atoms of a non-metal or metalloid to those atoms.", "Electrons between the atoms, as in an electride, count as an atom's unless the density has a maximum there.", "The values leave out spin–orbit coupling."], "structure": {"cell": {"a": 3.155, "b": 8.385, "c": 8.539}, "sites": [["Ti", "2a", 0, 0, 0], ["Ti", "4e", 0.5, 0.2496, 0.076], ["W", "4d", 0, 0.1766, 0.3264], ["Mo", "2a", 0, 0, 0.6465], ["B", "2b", 0.5, 0, 0.2163], ["B", "2b", 0.5, 0, 0.4349], ["B", "4e", 0.5, 0.1095, 0.8252]], "relaxed_in": "r²SCAN", "starting_structure": "a calculated one, made by putting other elements into a structure from the Materials Project or the Crystallography Open Database and relaxing it with the learned potential PET-OMat"}, "values": {"mean_charges_e": {"Ti": 1.27, "W": 0.27, "Mo": 0.42, "B": -1.19}, "charges_of_unlike_sites_e": {"Ti1": 1.31, "Ti2": 1.24, "B1": -1.23, "B2": -1.11, "B3": -1.21}, "mean_basin_volumes_Å3": {"Ti": 9.2, "W": 15.4, "Mo": 14.0, "B": 10.1}}, "ground_state": {"method": "r²SCAN", "program": "our DFT code", "energy_above_hull_meV_per_atom": 41, "magnetic_order": "none"}, "run_times": {"this_property": ["Our DFT code, r²SCAN single point with Bader charges (10 atoms, 800 k-points): 62 s on 4 vCPUs (AMD EPYC)."]}}